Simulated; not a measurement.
{"material": "Rh₂Sb on Si(001)", "family": "metallic compounds on silicon and germanium", "design": {"semiconductor": "Si", "face": "(001)", "contact": "Rh2Sb"}, "name": "Rh₂Sb on Si(001)", "semiconductor": "Si", "semiconductor_face": "(001)", "contact": "Rh2Sb", "contact_structure": "relaxed from COD 7222905", "contact_space_group": "Pnma", "spin": "none, so any magnetic order is left out", "terminating_element": null, "segregated_element": null, "method": "Periodic cells of alternating semiconductor and contact, each with two interfaces and its own orientation of the contact, which takes the strain. The learned potential PET-MAD chose each cell's endings and arrangement. Our DFT code then relaxed all but the semiconductor's middle in r²SCAN (PAW, 480 eV). A barrier joins r²SCAN's Fermi level to the bulk's HSE06 band edges through the electrostatic potential in that middle, with spin–orbit coupling in the valence edge. It and the interface energy are means of the cell's two interfaces. The interface energy is against the bulk semiconductor and the strained contact, whose strain energy is the learned potential's, at the chemical potentials given, and against the pure element for any added atoms. A relaxation has settled once its forces are under 0.12 eV/Å and the next step promises under 0.03 eV, or once they are under 0.35 eV/Å and two steps have gained under 0.03 eV.", "check_against_measurements": {"summary": "This method failed its comparison with measurements on such contacts. Against published barriers of 12 compound contacts on Si and Ge, half of them sputtered nitrides and most with one reading, it was 0.30 eV off (root mean square). The difference between two contacts was 0.36 eV off, which is worse than the 0.26 eV of predicting none, and had the right sign in only 7 of 18 pairs that differ by 0.2 eV or more. Three of the nitrides, including the worst miss, had an amorphous layer at the interface, which the calculation lacks, but it fails without them too. SiGe and interface energies are unchecked. So these values are this method's, and aren't known to be a real contact's.", "properties": {}}, "notes": ["every interface is clean and at 0 K; the search lets the outer 3 to 4 Å of each crystal mix, which for a reactive metal can take up most or all of the contact, as that may be only 11 Å thick", "the search is short and can miss the lowest arrangement, and the barriers have no image lowering or band bending", "the k-mesh is shifted to leave out the zone's centre, so states at a band's very edge aren't sampled; a negative barrier means that the Fermi level lies in the band, and its size is rough", "VASP supplied the band edges' small steps from the k-mesh to the true extrema, and the spin–orbit shift"], "caution": "Some of these results are doubtful; see the notes after them.", "electron_barrier_eV": 0.57, "hole_barrier_eV": 0.54, "hse06_band_gap_eV": 1.12, "interface_energy_J_per_m2": -0.63, "values_are": "means over the cells", "cells_without_a_result": 0, "barrier_standard_error_eV": 0.12, "barrier_standard_error_is": "from the difference between a cell's two interfaces", "chemical_potentials_against_the_elements_eV": {"Si": 0.0, "Rh": -0.28, "Sb": -0.55}, "cells": [{"contact_face": "(010)", "contact_strains_percent": [-0.6, -3.5], "area_angstrom2": 88.8, "formula": "Rh56Sb25Si109", "electron_barrier_eV": 0.57, "hole_barrier_eV": 0.55, "interface_energy_J_per_m2": -0.54, "rough_electron_barriers_at_the_semiconductors_upper_and_lower_faces_from_the_field_in_its_middle_eV": [0.76, 0.38], "depth_of_the_deepest_atom_whose_bonding_differs_from_the_bulks_angstrom": 5.4, "k_mesh": [4, 2, 1], "largest_force_eV_per_angstrom": 0.072, "relaxation_settled": true, "thickest_mixed_layer_angstrom": 5.9, "contact_atoms": 81, "contact_atoms_over_3.6_angstrom_from_the_semiconductors": 34, "structure_from_the_learned_potential": {"lattice_angstrom": [[7.693, 0.0, 0.0], [0.0, 11.539, 0.0], [-0.773, 1.252, 39.096]], "species": ["Sb", "Sb", "Sb", "Sb", "Rh", "Rh", "Rh", "Rh", "Rh", "Rh", "Si", "Sb", "Si", "Rh", "Sb", "Rh", "Si", "Si", "Rh", "Rh", "Rh", "Rh", "Si", "Rh", "Si", "Rh", "Si", "Rh", "Si", "Si", "Si", "Si", "Si", "Si", "Si", "Si", "Si", "Rh", "Si", "Si", "Si", "Si", "Si", "Si", "Si", "Si", "Si", "Si", "Si", "Si", "Si", "Si", "Si", "Si", "Si", "Si", "Si", "Si", "Si", "Si", "Si", "Si", "Si", "Si", "Si", "Si", "Si", "Si", "Si", "Si", "Si", "Si", "Si", "Si", "Si", "Si", "Si", "Si", "Si", "Si", "Si", "Si", "Si", "Si", "Si", "Si", "Si", "Si", "Si", "Si", "Si", "Si", "Si", "Si", "Si", "Si", "Si", "Si", "Si", "Si", "Si", "Si", "Si", "Si", "Si", "Si", "Si", "Si", "Si", "Si", "Si", "Si", "Si", "Si", "Si", "Si", "Si", "Si", "Si", "Rh", "Si", "Rh", "Si", "Si", "Rh", "Si", "Si", "Si", "Si", "Rh", "Rh", "Rh", "Rh", "Rh", "Si", "Rh", "Si", "Si", "Rh", "Sb", "Si", "Sb", "Sb", "Rh", "Rh", "Rh", "Rh", "Sb", "Rh", "Si", "Rh", "Sb", "Sb", "Sb", "Rh", "Rh", "Sb", "Sb", "Sb", "Sb", "Rh", "Rh", "Rh", "Rh", "Rh", "Rh", "Rh", "Rh", "Sb", "Sb", "Rh", "Rh", "Rh", "Rh", "Sb", "Sb", "Rh", "Rh", "Rh", "Rh", "Sb", "Sb", "Sb", "Sb", "Rh", "Rh", "Rh", "Rh", "Rh", "Rh"], "cartesian_positions_angstrom": [[6.555, 4.388, -14.818], [7.045, 10.532, -15.135], [5.024, 7.587, -14.885], [4.791, 1.487, -14.879], [2.476, 2.698, -14.941], [7.626, 8.034, -14.794], [1.783, 11.395, -14.798], [4.516, 10.444, -14.605], [7.461, 1.96, -14.344], [2.639, 6.74, -14.174], [2.726, 4.469, -13.528], [1.708, 9.398, -13.12], [1.734, 1.468, -13.021], [4.906, 5.275, -12.85], [0.304, 6.34, -12.791], [3.886, 2.535, -12.457], [5.574, 10.574, -12.473], [6.176, 1.83, -12.425], [4.087, 8.67, -12.205], [3.37, 11.377, -12.06], [7.692, 0.072, -11.968], [7.053, 8.706, -12.015], [3.107, 6.592, -11.899], [7.338, 3.867, -11.825], [5.555, 7.075, -11.209], [2.452, 4.543, -11.066], [5.093, 3.945, -10.995], [1.429, 7.196, -10.433], [3.726, 1.498, -10.34], [7.646, 1.913, -10.361], [3.793, 9.928, -10.229], [7.609, 9.964, -10.182], [0.215, 5.223, -9.992], [5.811, 5.978, -9.072], [5.694, 1.83, -8.93], [1.858, 1.846, -8.934], [1.878, 9.624, -8.908], [4.277, 4.221, -8.866], [2.4, 5.694, -8.836], [5.703, 9.774, -8.812], [1.938, 3.769, -7.559], [1.97, 7.676, -7.559], [5.812, 7.775, -7.54], [1.86, 11.523, -7.482], [5.705, 0.059, -7.39], [5.869, 3.626, -7.337], [3.773, 0.01, -6.098], [3.856, 3.834, -6.116], [3.892, 7.702, -6.156], [-0.033, 0.008, -6.104], [0.096, 3.848, -6.099], [0.035, 7.685, -6.166], [3.846, 1.923, -4.76], [3.846, 5.77, -4.76], [3.846, 9.616, -4.76], [0.0, 1.923, -4.76], [0.0, 5.77, -4.76], [0.0, 9.616, -4.76], [5.77, 9.616, -3.4], [5.77, 1.923, -3.4], [5.77, 5.77, -3.4], [1.923, 9.616, -3.4], [1.923, 1.923, -3.4], [1.923, 5.77, -3.4], [5.77, 11.539, -2.04], [5.77, 3.846, -2.04], [5.77, 7.693, -2.04], [1.923, 11.539, -2.04], [1.923, 3.846, -2.04], [1.923, 7.693, -2.04], [0.0, 7.693, -0.68], [0.0, 0.0, -0.68], [0.0, 3.846, -0.68], [3.846, 7.693, -0.68], [3.846, 0.0, -0.68], [3.846, 3.846, -0.68], [0.0, 9.616, 0.68], [0.0, 1.923, 0.68], [0.0, 5.77, 0.68], [3.846, 9.616, 0.68], [3.846, 1.923, 0.68], [3.846, 5.77, 0.68], [1.923, 5.77, 2.04], [1.923, 9.616, 2.04], [1.923, 1.923, 2.04], [5.77, 5.77, 2.04], [5.77, 9.616, 2.04], [5.77, 1.923, 2.04], [1.923, 7.693, 3.4], [1.923, 11.539, 3.4], [1.923, 3.846, 3.4], [5.77, 7.693, 3.4], [5.77, 11.539, 3.4], [5.77, 3.846, 3.4], [3.846, 3.846, 4.76], [3.846, 7.693, 4.76], [3.846, 0.0, 4.76], [0.0, 3.846, 4.76], [0.0, 7.693, 4.76], [0.0, 0.0, 4.76], [3.834, 5.761, 6.117], [3.89, 9.62, 6.048], [3.824, 1.921, 6.175], [7.686, 5.758, 6.136], [7.697, 9.618, 6.085], [7.686, 1.933, 6.205], [1.978, 9.571, 7.35], [5.768, 9.625, 7.422], [1.922, 5.734, 7.5], [5.751, 5.725, 7.485], [5.734, 1.955, 7.562], [1.927, 1.915, 7.622], [5.702, 7.699, 8.741], [5.768, 11.501, 8.82], [1.934, 7.722, 8.757], [1.934, 11.318, 8.868], [5.565, 3.882, 8.96], [1.922, 3.955, 9.082], [7.642, 7.887, 10.008], [2.242, 1.738, 10.146], [7.662, 11.083, 10.142], [7.476, 4.652, 10.18], [3.829, 7.862, 10.185], [3.944, 11.246, 10.293], [3.849, 4.093, 10.664], [0.405, 2.74, 11.155], [4.152, 1.912, 11.527], [1.81, 4.937, 11.518], [5.723, 5.415, 11.62], [7.347, 9.424, 11.818], [4.022, 9.488, 11.914], [0.195, 6.661, 11.982], [0.08, 0.7, 12.202], [5.985, 3.144, 12.284], [1.821, 8.442, 12.169], [3.687, 6.606, 12.223], [5.61, 11.29, 12.584], [5.738, 7.846, 12.614], [2.357, 2.935, 12.836], [2.046, 10.925, 13.249], [4.168, 4.422, 13.466], [7.668, 2.483, 14.211], [1.511, 6.094, 14.204], [4.322, 11.056, 14.522], [7.332, 7.949, 14.359], [2.598, 8.574, 14.402], [5.562, 3.63, 15.184], [3.569, 2.04, 15.33], [3.871, 6.028, 15.27], [0.908, 9.273, 15.788], [1.614, 3.902, 15.655], [5.01, 8.679, 15.548], [6.468, 0.26, 15.756], [6.502, 5.923, 15.85], [5.546, 1.755, 17.627], [5.477, 7.31, 17.896], [0.217, 2.801, 17.736], [0.273, 8.102, 18.2], [2.646, 11.346, 17.738], [2.635, 5.674, 17.597], [0.229, 10.64, 17.516], [0.063, 5.382, 18.051], [2.771, 2.388, 17.797], [2.714, 8.375, 17.31], [4.995, 10.307, 17.645], [4.933, 4.48, 17.76], [6.582, 3.314, 19.916], [6.545, 9.1, 20.09], [6.369, 0.125, 19.64], [6.29, 5.842, 20.202], [3.82, 0.442, 19.935], [3.747, 6.055, 19.923], [1.03, 1.197, 19.8], [1.026, 6.863, 20.319], [4.028, 3.102, 19.915], [4.031, 8.7, 19.724], [1.613, 4.096, 20.071], [1.713, 9.818, 19.844], [5.561, 1.552, 21.874], [5.637, 7.355, 22.304], [0.21, 2.652, 22.095], [0.35, 8.435, 22.247], [2.496, 11.199, 22.077], [2.53, 5.615, 22.248], [-0.034, 11.004, 21.87], [-0.098, 5.191, 22.423], [2.74, 2.22, 21.995], [2.909, 8.17, 22.026], [4.907, 10.253, 22.071], [4.809, 4.332, 22.234]]}, "structure_relaxed_in_r2scan": {"lattice_angstrom": [[7.693, 0.0, 0.0], [0.0, 11.539, 0.0], [-0.774, 1.218, 39.083]], "species": ["Sb", "Sb", "Sb", "Sb", "Rh", "Rh", "Rh", "Rh", "Rh", "Rh", "Si", "Sb", "Si", "Rh", "Sb", "Rh", "Si", "Si", "Rh", "Rh", "Rh", "Rh", "Si", "Rh", "Si", "Rh", "Si", "Rh", "Si", "Si", "Si", "Si", "Si", "Si", "Si", "Si", "Si", "Rh", "Si", "Si", "Si", "Si", "Si", "Si", "Si", "Si", "Si", "Si", "Si", "Si", "Si", "Si", "Si", "Si", "Si", "Si", "Si", "Si", "Si", "Si", "Si", "Si", "Si", "Si", "Si", "Si", "Si", "Si", "Si", "Si", "Si", "Si", "Si", "Si", "Si", "Si", "Si", "Si", "Si", "Si", "Si", "Si", "Si", "Si", "Si", "Si", "Si", "Si", "Si", "Si", "Si", "Si", "Si", "Si", "Si", "Si", "Si", "Si", "Si", "Si", "Si", "Si", "Si", "Si", "Si", "Si", "Si", "Si", "Si", "Si", "Si", "Si", "Si", "Si", "Si", "Si", "Si", "Si", "Si", "Rh", "Si", "Rh", "Si", "Si", "Rh", "Si", "Si", "Si", "Si", "Rh", "Rh", "Rh", "Rh", "Rh", "Si", "Rh", "Si", "Si", "Rh", "Sb", "Si", "Sb", "Sb", "Rh", "Rh", "Rh", "Rh", "Sb", "Rh", "Si", "Rh", "Sb", "Sb", "Sb", "Rh", "Rh", "Sb", "Sb", "Sb", "Sb", "Rh", "Rh", "Rh", "Rh", "Rh", "Rh", "Rh", "Rh", "Sb", "Sb", "Rh", "Rh", "Rh", "Rh", "Sb", "Sb", "Rh", "Rh", "Rh", "Rh", "Sb", "Sb", "Sb", "Sb", "Rh", "Rh", "Rh", "Rh", "Rh", "Rh"], "cartesian_positions_angstrom": [[6.579, 4.213, -14.947], [7.091, 10.595, -15.114], [4.972, 7.461, -14.896], [4.755, 1.314, -14.939], [2.496, 2.598, -14.962], [7.558, 8.067, -14.825], [1.923, 11.222, -14.839], [4.604, 10.254, -14.476], [7.513, 1.734, -14.394], [2.624, 6.561, -14.098], [2.762, 4.347, -13.491], [1.697, 9.358, -13.008], [1.781, 1.334, -13.058], [5.089, 5.308, -12.98], [0.232, 6.295, -12.88], [3.907, 2.5, -12.48], [5.595, 10.497, -12.393], [6.182, 1.725, -12.472], [4.033, 8.571, -12.104], [3.432, 11.33, -12.022], [7.728, 0.009, -11.929], [7.03, 8.656, -11.992], [3.18, 6.35, -11.862], [7.215, 3.818, -11.853], [5.545, 7.008, -11.194], [2.292, 4.347, -10.98], [4.93, 4.065, -11.044], [1.453, 7.114, -10.532], [3.72, 1.501, -10.342], [7.615, 1.876, -10.365], [3.781, 9.862, -10.183], [7.619, 9.903, -10.147], [0.161, 5.219, -10.09], [5.837, 5.943, -9.046], [5.69, 1.821, -8.934], [1.828, 1.842, -8.966], [1.876, 9.626, -8.862], [4.254, 4.229, -8.843], [2.411, 5.739, -8.891], [5.709, 9.748, -8.798], [1.936, 3.79, -7.617], [1.985, 7.666, -7.541], [5.83, 7.752, -7.529], [1.847, 11.535, -7.48], [5.692, 0.043, -7.391], [5.856, 3.622, -7.341], [3.763, 0.013, -6.095], [3.855, 3.836, -6.116], [3.903, 7.697, -6.148], [-0.044, 0.01, -6.101], [0.107, 3.855, -6.118], [0.047, 7.683, -6.153], [3.846, 1.923, -4.76], [3.846, 5.77, -4.76], [3.846, 9.616, -4.76], [0.0, 1.923, -4.76], [0.0, 5.77, -4.76], [0.0, 9.616, -4.76], [5.77, 9.616, -3.4], [5.77, 1.923, -3.4], [5.77, 5.77, -3.4], [1.923, 9.616, -3.4], [1.923, 1.923, -3.4], [1.923, 5.77, -3.4], [5.77, 11.539, -2.04], [5.77, 3.846, -2.04], [5.77, 7.693, -2.04], [1.923, 11.539, -2.04], [1.923, 3.846, -2.04], [1.923, 7.693, -2.04], [0.0, 7.693, -0.68], [0.0, 0.0, -0.68], [0.0, 3.846, -0.68], [3.846, 7.693, -0.68], [3.846, 0.0, -0.68], [3.846, 3.846, -0.68], [0.0, 9.616, 0.68], [0.0, 1.923, 0.68], [0.0, 5.77, 0.68], [3.846, 9.616, 0.68], [3.846, 1.923, 0.68], [3.846, 5.77, 0.68], [1.923, 5.77, 2.04], [1.923, 9.616, 2.04], [1.923, 1.923, 2.04], [5.77, 5.77, 2.04], [5.77, 9.616, 2.04], [5.77, 1.923, 2.04], [1.923, 7.693, 3.4], [1.923, 11.539, 3.4], [1.923, 3.846, 3.4], [5.77, 7.693, 3.4], [5.77, 11.539, 3.4], [5.77, 3.846, 3.4], [3.846, 3.846, 4.76], [3.846, 7.693, 4.76], [3.846, 0.0, 4.76], [0.0, 3.846, 4.76], [0.0, 7.693, 4.76], [0.0, 0.0, 4.76], [3.834, 5.76, 6.114], [3.873, 9.632, 6.091], [3.818, 1.916, 6.147], [7.687, 5.766, 6.111], [7.699, 9.624, 6.11], [7.682, 1.932, 6.179], [1.961, 9.632, 7.431], [5.773, 9.612, 7.465], [1.911, 5.772, 7.479], [5.762, 5.728, 7.461], [5.734, 1.903, 7.522], [1.914, 1.937, 7.561], [5.693, 7.671, 8.776], [5.74, 11.504, 8.874], [1.904, 7.73, 8.784], [1.771, 11.42, 8.942], [5.71, 3.825, 8.859], [1.902, 4.053, 9.07], [7.626, 7.871, 10.05], [2.499, 1.904, 9.916], [7.581, 11.142, 10.315], [7.408, 4.354, 10.43], [3.8, 7.818, 10.189], [3.859, 11.25, 10.276], [4.122, 4.164, 10.598], [0.544, 2.38, 11.132], [4.295, 1.945, 11.434], [1.934, 4.88, 11.417], [5.762, 5.448, 11.83], [7.311, 9.379, 11.838], [3.976, 9.48, 11.902], [0.231, 6.575, 11.998], [-0.088, 0.655, 12.576], [5.86, 3.226, 12.575], [1.763, 8.484, 12.209], [3.641, 6.613, 12.264], [5.414, 11.351, 12.477], [5.695, 7.866, 12.665], [2.451, 2.857, 12.716], [2.134, 10.998, 13.238], [4.09, 4.404, 13.695], [7.834, 2.842, 14.204], [1.627, 6.177, 14.236], [4.351, 11.019, 14.548], [7.404, 7.98, 14.331], [2.626, 8.68, 14.409], [5.67, 3.714, 15.369], [3.857, 1.884, 15.419], [3.965, 6.116, 15.379], [0.963, 9.228, 15.859], [2.08, 3.879, 15.554], [5.07, 8.671, 15.556], [6.732, 0.193, 15.38], [6.602, 6.031, 15.855], [5.806, 1.652, 17.338], [5.506, 7.282, 17.904], [0.41, 2.788, 17.66], [0.289, 8.093, 18.203], [2.592, 11.197, 17.734], [2.633, 5.689, 17.656], [0.127, 10.69, 17.446], [0.076, 5.315, 18.023], [2.884, 2.194, 17.775], [2.778, 8.374, 17.313], [4.985, 10.3, 17.62], [4.883, 4.429, 17.823], [6.629, 3.19, 19.767], [6.515, 9.121, 20.03], [6.313, 0.13, 19.593], [6.2, 5.694, 20.128], [3.771, 0.279, 19.952], [3.697, 6.109, 19.983], [1.009, 1.086, 19.73], [0.902, 6.78, 20.305], [4.078, 2.937, 19.888], [4.028, 8.686, 19.769], [1.705, 4.012, 19.982], [1.686, 9.761, 19.822], [5.564, 1.477, 21.821], [5.577, 7.253, 22.224], [0.234, 2.513, 21.982], [0.231, 8.386, 22.198], [2.471, 11.064, 22.147], [2.368, 5.615, 22.25], [-0.068, 10.967, 21.841], [-0.176, 4.987, 22.278], [2.71, 2.063, 21.907], [2.79, 8.148, 22.037], [4.879, 10.188, 22.107], [4.571, 4.293, 22.189]]}}, {"contact_face": "(001)", "contact_strains_percent": [-2.2, -6.2], "area_angstrom2": 88.8, "formula": "Rh58Sb24Si109", "electron_barrier_eV": 0.58, "hole_barrier_eV": 0.54, "interface_energy_J_per_m2": -0.73, "rough_electron_barriers_at_the_semiconductors_upper_and_lower_faces_from_the_field_in_its_middle_eV": [0.71, 0.45], "depth_of_the_deepest_atom_whose_bonding_differs_from_the_bulks_angstrom": 4.0, "k_mesh": [6, 2, 1], "largest_force_eV_per_angstrom": 0.104, "relaxation_settled": true, "thickest_mixed_layer_angstrom": 3.4, "contact_atoms": 82, "contact_atoms_over_3.6_angstrom_from_the_semiconductors": 46, "structure_from_the_learned_potential": {"lattice_angstrom": [[3.846, 3.846, 0.0], [-11.539, 11.539, 0.0], [-3.235, 6.856, 38.635]], "species": ["Rh", "Rh", "Rh", "Rh", "Sb", "Sb", "Rh", "Sb", "Sb", "Rh", "Rh", "Si", "Rh", "Rh", "Si", "Si", "Si", "Si", "Si", "Rh", "Rh", "Si", "Si", "Si", "Rh", "Rh", "Rh", "Si", "Si", "Rh", "Rh", "Si", "Rh", "Si", "Si", "Si", "Si", "Si", "Si", "Si", "Si", "Si", "Si", "Si", "Si", "Si", "Si", "Si", "Si", "Si", "Si", "Si", "Si", "Si", "Si", "Si", "Si", "Si", "Si", "Si", "Si", "Si", "Si", "Si", "Si", "Si", "Si", "Si", "Si", "Si", "Si", "Si", "Si", "Si", "Si", "Si", "Si", "Si", "Si", "Si", "Si", "Si", "Si", "Si", "Si", "Si", "Si", "Si", "Si", "Si", "Si", "Si", "Si", "Si", "Si", "Si", "Si", "Si", "Si", "Si", "Si", "Si", "Si", "Si", "Si", "Si", "Si", "Si", "Si", "Si", "Si", "Si", "Si", "Si", "Si", "Si", "Si", "Si", "Si", "Si", "Si", "Si", "Si", "Rh", "Si", "Si", "Si", "Rh", "Rh", "Rh", "Rh", "Rh", "Rh", "Si", "Si", "Si", "Rh", "Si", "Rh", "Rh", "Rh", "Rh", "Sb", "Sb", "Sb", "Sb", "Rh", "Rh", "Rh", "Rh", "Rh", "Sb", "Sb", "Sb", "Sb", "Rh", "Rh", "Rh", "Rh", "Rh", "Rh", "Rh", "Rh", "Sb", "Sb", "Sb", "Sb", "Rh", "Rh", "Rh", "Rh", "Rh", "Rh", "Rh", "Rh", "Sb", "Sb", "Sb", "Sb", "Rh", "Rh", "Rh", "Rh", "Rh", "Rh", "Rh", "Rh", "Sb", "Sb", "Sb", "Sb"], "cartesian_positions_angstrom": [[0.24, 1.48, -16.826], [-8.441, 10.169, -16.837], [-2.793, 4.442, -16.726], [-5.538, 7.185, -16.782], [-6.481, 9.141, -15.475], [-1.061, 3.15, -15.44], [-2.053, 8.336, -15.382], [-9.478, 11.986, -15.327], [-3.77, 6.202, -15.135], [-4.806, 11.228, -15.143], [1.381, 2.978, -14.505], [-3.688, 9.418, -14.082], [0.109, 7.119, -13.874], [-8.329, 10.016, -13.767], [1.313, 5.101, -13.61], [-6.397, 11.337, -13.401], [-10.535, 10.679, -13.015], [-1.934, 8.09, -12.958], [-4.074, 11.664, -12.907], [-1.037, 3.12, -12.767], [-8.19, 12.809, -12.71], [0.926, 1.633, -12.679], [-1.167, 5.529, -12.64], [-4.833, 8.123, -12.432], [-3.503, 6.029, -12.403], [2.851, 4.124, -12.066], [-2.596, 10.265, -11.816], [-3.102, 3.8, -11.706], [-7.764, 10.819, -11.464], [-5.57, 12.995, -11.299], [-5.445, 10.213, -11.243], [0.594, 4.074, -11.19], [-10.022, 11.808, -10.759], [-7.896, 13.856, -10.528], [-7.218, 8.485, -10.519], [-0.232, 1.971, -10.38], [-3.776, 6.483, -10.117], [-0.016, 6.058, -10.1], [-3.764, 8.896, -9.99], [-6.009, 13.374, -8.975], [-5.68, 5.803, -8.856], [-9.569, 13.432, -8.915], [-5.795, 9.519, -8.864], [-1.922, 5.915, -8.77], [-1.937, 2.005, -8.773], [-9.605, 11.468, -7.579], [1.914, 3.838, -7.535], [-5.859, 11.494, -7.541], [-1.888, 3.931, -7.456], [-5.8, 7.667, -7.445], [-1.846, 7.777, -7.403], [-7.758, 7.691, -6.142], [-7.727, 11.521, -6.129], [-3.79, 3.861, -6.078], [-3.839, 7.704, -6.116], [-11.532, 11.529, -6.171], [0.033, 3.851, -6.118], [-7.693, 9.616, -4.76], [-7.693, 13.462, -4.76], [-3.846, 5.77, -4.76], [-3.846, 9.616, -4.76], [0.0, 1.923, -4.76], [0.0, 5.77, -4.76], [-5.77, 5.77, -3.4], [-5.77, 9.616, -3.4], [-1.923, 1.923, -3.4], [-1.923, 5.77, -3.4], [-9.616, 9.616, -3.4], [-9.616, 13.462, -3.4], [-5.77, 7.693, -2.04], [-5.77, 11.539, -2.04], [-1.923, 3.846, -2.04], [-1.923, 7.693, -2.04], [-9.616, 11.539, -2.04], [1.923, 3.846, -2.04], [-3.846, 3.846, -0.68], [-3.846, 7.693, -0.68], [-11.539, 11.539, -0.68], [0.0, 3.846, -0.68], [-7.693, 7.693, -0.68], [-7.693, 11.539, -0.68], [-3.846, 5.77, 0.68], [-3.846, 9.616, 0.68], [0.0, 1.923, 0.68], [0.0, 5.77, 0.68], [-7.693, 9.616, 0.68], [-7.693, 13.462, 0.68], [-1.923, 1.923, 2.04], [-1.923, 5.77, 2.04], [-9.616, 9.616, 2.04], [-9.616, 13.462, 2.04], [-5.77, 5.77, 2.04], [-5.77, 9.616, 2.04], [-1.923, 3.846, 3.4], [-1.923, 7.693, 3.4], [-9.616, 11.539, 3.4], [1.923, 3.846, 3.4], [-5.77, 7.693, 3.4], [-5.77, 11.539, 3.4], [-11.539, 11.539, 4.76], [0.0, 3.846, 4.76], [-7.693, 7.693, 4.76], [-7.693, 11.539, 4.76], [-3.846, 3.846, 4.76], [-3.846, 7.693, 4.76], [0.01, 1.93, 6.12], [-0.018, 5.754, 6.143], [-7.652, 9.634, 6.149], [-7.698, 13.435, 6.038], [-3.848, 5.785, 6.194], [-3.856, 9.623, 6.139], [-5.81, 13.411, 7.376], [-9.561, 13.46, 7.419], [1.923, 5.636, 7.472], [-1.902, 5.797, 7.572], [-5.743, 9.662, 7.571], [-5.801, 5.961, 7.547], [-10.028, 11.502, 8.564], [-1.985, 3.687, 8.804], [-5.593, 11.629, 8.904], [2.263, 3.726, 8.904], [-2.205, 7.983, 9.002], [-5.917, 7.847, 9.126], [-1.828, 5.842, 10.011], [-4.223, 5.432, 10.201], [-8.852, 10.587, 10.37], [-0.79, 2.334, 10.394], [-11.335, 11.696, 10.459], [-7.802, 8.402, 10.5], [-3.962, 7.79, 10.604], [-3.193, 3.369, 10.786], [-6.762, 11.318, 10.91], [1.377, 2.901, 10.914], [0.178, 4.879, 10.948], [-4.679, 10.017, 11.072], [-8.073, 13.264, 11.171], [-2.29, 9.931, 11.389], [-1.754, 7.683, 11.691], [2.131, 5.167, 12.352], [-6.108, 13.715, 12.314], [-0.726, 6.012, 12.871], [-5.009, 11.165, 13.077], [-7.348, 9.669, 13.09], [-10.653, 12.305, 13.052], [-4.537, 6.979, 13.184], [-2.1, 3.79, 13.202], [-8.788, 14.048, 13.416], [-0.094, 2.689, 14.524], [-8.726, 11.289, 14.606], [-2.942, 5.692, 14.723], [-5.746, 8.559, 14.76], [1.644, 4.515, 14.907], [-1.137, 7.496, 15.036], [-3.837, 10.223, 15.086], [-6.829, 13.0, 14.878], [-11.325, 11.604, 15.694], [-2.585, 3.056, 15.832], [-5.373, 5.991, 15.971], [-8.341, 8.791, 15.85], [-9.364, 13.552, 16.352], [-0.67, 5.0, 16.416], [-3.492, 7.91, 16.556], [-6.413, 10.741, 16.484], [-0.182, 2.576, 17.226], [-3.005, 5.507, 17.435], [-5.899, 8.39, 17.449], [-8.817, 11.196, 17.287], [1.873, 4.597, 17.596], [-0.947, 7.531, 17.724], [-3.876, 10.452, 17.741], [-6.802, 13.273, 17.604], [-10.739, 12.206, 18.685], [-2.025, 3.547, 18.823], [-4.938, 6.475, 18.95], [-7.843, 9.348, 18.877], [-8.683, 14.244, 19.088], [0.008, 5.589, 19.131], [-2.898, 8.518, 19.181], [-5.817, 11.4, 19.174], [0.501, 3.201, 19.986], [-2.371, 6.125, 20.049], [-5.296, 9.031, 20.11], [-8.206, 11.874, 20.014], [2.431, 5.138, 20.65], [-0.439, 8.094, 20.706], [-3.367, 10.972, 20.75], [-6.242, 13.777, 20.636], [-10.588, 12.353, 21.342], [-1.929, 3.717, 21.489], [-4.825, 6.612, 21.68], [-7.758, 9.448, 21.651]]}, "structure_relaxed_in_r2scan": {"lattice_angstrom": [[3.846, 3.846, 0.0], [-11.539, 11.539, 0.0], [-3.224, 6.814, 38.657]], "species": ["Rh", "Rh", "Rh", "Rh", "Sb", "Sb", "Rh", "Sb", "Sb", "Rh", "Rh", "Si", "Rh", "Rh", "Si", "Si", "Si", "Si", "Si", "Rh", "Rh", "Si", "Si", "Si", "Rh", "Rh", "Rh", "Si", "Si", "Rh", "Rh", "Si", "Rh", "Si", "Si", "Si", "Si", "Si", "Si", "Si", "Si", "Si", "Si", "Si", "Si", "Si", "Si", "Si", "Si", "Si", "Si", "Si", "Si", "Si", "Si", "Si", "Si", "Si", "Si", "Si", "Si", "Si", "Si", "Si", "Si", "Si", "Si", "Si", "Si", "Si", "Si", "Si", "Si", "Si", "Si", "Si", "Si", "Si", "Si", "Si", "Si", "Si", "Si", "Si", "Si", "Si", "Si", "Si", "Si", "Si", "Si", "Si", "Si", "Si", "Si", "Si", "Si", "Si", "Si", "Si", "Si", "Si", "Si", "Si", "Si", "Si", "Si", "Si", "Si", "Si", "Si", "Si", "Si", "Si", "Si", "Si", "Si", "Si", "Si", "Si", "Si", "Si", "Si", "Rh", "Si", "Si", "Si", "Rh", "Rh", "Rh", "Rh", "Rh", "Rh", "Si", "Si", "Si", "Rh", "Si", "Rh", "Rh", "Rh", "Rh", "Sb", "Sb", "Sb", "Sb", "Rh", "Rh", "Rh", "Rh", "Rh", "Sb", "Sb", "Sb", "Sb", "Rh", "Rh", "Rh", "Rh", "Rh", "Rh", "Rh", "Rh", "Sb", "Sb", "Sb", "Sb", "Rh", "Rh", "Rh", "Rh", "Rh", "Rh", "Rh", "Rh", "Sb", "Sb", "Sb", "Sb", "Rh", "Rh", "Rh", "Rh", "Rh", "Rh", "Rh", "Rh", "Sb", "Sb", "Sb", "Sb"], "cartesian_positions_angstrom": [[0.147, 1.472, -16.827], [-8.448, 10.087, -16.86], [-2.887, 4.433, -16.762], [-5.532, 7.182, -16.82], [-6.482, 9.127, -15.474], [-1.165, 3.16, -15.442], [-2.111, 8.289, -15.406], [-9.525, 11.94, -15.418], [-3.814, 6.198, -15.14], [-4.871, 11.28, -15.08], [1.266, 2.893, -14.579], [-3.704, 9.453, -14.079], [0.114, 7.062, -13.894], [-8.416, 10.061, -13.786], [1.192, 4.987, -13.595], [-6.44, 11.277, -13.355], [-10.569, 10.63, -12.976], [-1.975, 8.054, -12.996], [-4.086, 11.72, -12.905], [-1.056, 3.113, -12.693], [-8.239, 12.783, -12.67], [0.907, 1.577, -12.73], [-1.269, 5.493, -12.765], [-4.87, 8.136, -12.435], [-3.566, 6.034, -12.429], [2.837, 4.117, -12.108], [-2.64, 10.285, -11.825], [-3.155, 3.798, -11.726], [-7.78, 10.836, -11.398], [-5.561, 13.012, -11.269], [-5.451, 10.178, -11.247], [0.592, 4.106, -11.172], [-10.092, 11.854, -10.708], [-7.892, 13.877, -10.532], [-7.17, 8.489, -10.543], [-0.284, 1.993, -10.445], [-3.782, 6.46, -10.12], [0.02, 6.073, -10.054], [-3.747, 8.898, -10.012], [-6.031, 13.381, -8.958], [-5.67, 5.783, -8.837], [-9.541, 13.442, -8.91], [-5.768, 9.526, -8.838], [-1.926, 5.898, -8.785], [-1.912, 2.024, -8.755], [-9.592, 11.478, -7.577], [1.922, 3.846, -7.532], [-5.843, 11.497, -7.534], [-1.87, 3.942, -7.447], [-5.789, 7.652, -7.442], [-1.842, 7.754, -7.4], [-7.741, 7.692, -6.136], [-7.716, 11.52, -6.124], [-3.783, 3.859, -6.078], [-3.829, 7.699, -6.112], [-11.521, 11.531, -6.17], [0.04, 3.858, -6.11], [-7.693, 9.616, -4.76], [-7.693, 13.462, -4.76], [-3.846, 5.77, -4.76], [-3.846, 9.616, -4.76], [0.0, 1.923, -4.76], [0.0, 5.77, -4.76], [-5.77, 5.77, -3.4], [-5.77, 9.616, -3.4], [-1.923, 1.923, -3.4], [-1.923, 5.77, -3.4], [-9.616, 9.616, -3.4], [-9.616, 13.462, -3.4], [-5.77, 7.693, -2.04], [-5.77, 11.539, -2.04], [-1.923, 3.846, -2.04], [-1.923, 7.693, -2.04], [-9.616, 11.539, -2.04], [1.923, 3.846, -2.04], [-3.846, 3.846, -0.68], [-3.846, 7.693, -0.68], [-11.539, 11.539, -0.68], [0.0, 3.846, -0.68], [-7.693, 7.693, -0.68], [-7.693, 11.539, -0.68], [-3.846, 5.77, 0.68], [-3.846, 9.616, 0.68], [0.0, 1.923, 0.68], [0.0, 5.77, 0.68], [-7.693, 9.616, 0.68], [-7.693, 13.462, 0.68], [-1.923, 1.923, 2.04], [-1.923, 5.77, 2.04], [-9.616, 9.616, 2.04], [-9.616, 13.462, 2.04], [-5.77, 5.77, 2.04], [-5.77, 9.616, 2.04], [-1.923, 3.846, 3.4], [-1.923, 7.693, 3.4], [-9.616, 11.539, 3.4], [1.923, 3.846, 3.4], [-5.77, 7.693, 3.4], [-5.77, 11.539, 3.4], [-11.539, 11.539, 4.76], [0.0, 3.846, 4.76], [-7.693, 7.693, 4.76], [-7.693, 11.539, 4.76], [-3.846, 3.846, 4.76], [-3.846, 7.693, 4.76], [0.027, 1.936, 6.108], [-0.024, 5.766, 6.147], [-7.657, 9.632, 6.144], [-7.693, 13.433, 6.036], [-3.865, 5.789, 6.186], [-3.872, 9.622, 6.13], [-5.816, 13.42, 7.386], [-9.554, 13.474, 7.426], [1.943, 5.683, 7.457], [-1.93, 5.876, 7.558], [-5.753, 9.658, 7.569], [-5.822, 5.982, 7.542], [-10.006, 11.516, 8.585], [-1.963, 3.723, 8.826], [-5.576, 11.631, 8.892], [2.337, 3.776, 8.854], [-2.236, 7.977, 8.986], [-5.921, 7.851, 9.104], [-1.854, 5.829, 9.992], [-4.266, 5.395, 10.193], [-8.844, 10.58, 10.384], [-0.793, 2.362, 10.447], [-11.346, 11.735, 10.483], [-7.8, 8.351, 10.506], [-3.973, 7.776, 10.606], [-3.187, 3.372, 10.794], [-6.762, 11.337, 10.892], [1.396, 2.935, 10.807], [0.169, 4.88, 10.916], [-4.666, 9.994, 11.073], [-8.086, 13.29, 11.17], [-2.278, 9.887, 11.471], [-1.738, 7.638, 11.698], [2.106, 5.137, 12.35], [-6.113, 13.685, 12.337], [-0.687, 5.973, 12.886], [-5.077, 11.084, 13.079], [-7.374, 9.542, 13.098], [-10.672, 12.281, 13.086], [-4.517, 6.933, 13.26], [-2.141, 3.792, 13.193], [-8.802, 14.028, 13.394], [-0.071, 2.748, 14.488], [-8.677, 11.324, 14.557], [-2.84, 5.701, 14.745], [-5.666, 8.614, 14.76], [1.668, 4.537, 14.926], [-1.077, 7.475, 15.076], [-3.812, 10.257, 15.105], [-6.829, 13.033, 14.904], [-11.287, 11.654, 15.662], [-2.516, 3.086, 15.842], [-5.33, 6.006, 15.881], [-8.294, 8.832, 15.77], [-9.322, 13.582, 16.353], [-0.617, 5.029, 16.47], [-3.432, 7.926, 16.589], [-6.362, 10.76, 16.516], [-0.157, 2.582, 17.225], [-3.004, 5.498, 17.441], [-5.877, 8.362, 17.43], [-8.785, 11.204, 17.256], [1.908, 4.618, 17.621], [-0.924, 7.536, 17.771], [-3.839, 10.444, 17.769], [-6.739, 13.293, 17.625], [-10.732, 12.197, 18.652], [-2.033, 3.51, 18.816], [-4.966, 6.415, 18.943], [-7.849, 9.326, 18.836], [-8.663, 14.235, 19.076], [0.0, 5.567, 19.158], [-2.922, 8.473, 19.202], [-5.806, 11.369, 19.179], [0.5, 3.148, 19.976], [-2.406, 6.06, 20.061], [-5.35, 8.959, 20.105], [-8.228, 11.845, 19.971], [2.432, 5.081, 20.639], [-0.471, 8.027, 20.775], [-3.419, 10.902, 20.786], [-6.24, 13.742, 20.609], [-10.578, 12.326, 21.325], [-1.945, 3.649, 21.488], [-4.863, 6.558, 21.67], [-7.793, 9.38, 21.64]]}}], "notes_on_the_results": {"notes": ["the chemical potentials given are in the middle of the range that the two crystals allow; the search could add or remove atoms at those, as if from a reservoir, and the interface energy includes what that gained; had the two crystals been their only source, with pure elements left over, the same cells would give about −0.4 J/m², or less if those elements reacted in turn", "in all of its cells the two crystals have mixed, so the interface isn't abrupt: the barrier there is that of the mixed layer found, and not of the contact's own crystal and face, and the interface energy includes the heat of that reaction, as far as this thin cell and short search let it go"]}, "run_times": ["structure search with the learned potential PET-MAD, 3 runs (190 to 206 atoms): 867 to 1,303 s each on 16 vCPUs (AMD EPYC).", "r²SCAN relaxation in our DFT code, 2 runs (190 to 191 atoms): 473 to 552 s each on 16 vCPUs (AMD EPYC, Intel Xeon).", "r²SCAN single point in our DFT code (190 atoms): 1,441 s on 16 vCPUs (Intel Xeon).", "r²SCAN single point in our DFT code (191 atoms): 267 s on 16 vCPUs (AMD EPYC)."]}